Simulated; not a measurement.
{"property": "core-level binding energies and their shifts (XPS)", "surface": "bare Ge(100), with buckled dimers (p(2×2))", "species": "GaEt3 (triethylgallium), after a reaction on the surface. It is split into C4H10Ga (bonded to the surface's Ge) and C2H5 (bonded to the surface's Ge). Within the adsorbate 1 Ga–C bond opened.", "structure_from": "r²SCAN+rVV10 in our DFT code relaxed it, after a search with a learned potential. That search was for the whole adsorbate and met this product on the way, so other products may lie lower, and the barrier to it wasn't calculated. In that functional it lies at -2.49 eV from the clean slab and the free adsorbate.", "series": ["Core levels of the products of the adsorption of compounds of Ga on bare Ge(100), with buckled dimers (p(2×2)), changing the ligands", "Core levels of the products of the adsorption of GaEt3 on the bare (100) faces of group IV, changing the crystal", "Core levels of the products of the adsorption of GaEt3 on Ge(100), changing how the surface is ended"], "slab": "The slab was cut from the bulk crystal, with 7 atomic layers and an H-capped back. The lowest 2 layers and their H are held. Here its cell has 56 Ge, 31 H, Ga and 6 C in all, on 1.28 nm², which makes 0.78 of the added species per nm². The p(2×2) buckling stands in for the real face's closely related c(4×2).", "definition": "A binding energy is the energy that takes one electron out of that atom's core shell, with the other electrons relaxed and the nuclei held, as in the main line of an X-ray photoelectron spectrum (XPS). It counts from the clean face's vacuum level, with the substrate's own lines held where they are on the clean face, as spectra are aligned in practice. A measured spectrum counts from the sample's Fermi level, and so lies several eV lower, so it's the distances between the lines here, the substrate's included, that compare with one. A shift is this line less the other, so that a positive one is a higher binding energy. Its initial-state part is the change in the depth of the shell's Kohn–Sham level without a hole, and its final-state part is the rest, which is negative where the hole is better screened. Satellites, multiplets and vibrations are left out.", "method": "Plane-wave PAW DFT in VASP 6.6.1, in r²SCAN, HSE06 and PBEsol, all on that one structure, with a cutoff of 450 eV, real-space projectors, Gaussian smearing of 0.05 eV, a shifted 2×2 mesh, and the Coulomb kernel cut off across the vacuum. The PAW files are Ge_d, H, Ga_d and C. Each energy is the difference of two self-consistent total energies, with and without the hole (ΔSCF). The hole is spherical and has no spin, and the rest of the core is frozen. The runs have no spin. The electron leaves the slab. Our own classical correction turns the thin slab, with a hole in every cell, into a thick solid with one hole. It treats the hole as a charge in a layered dielectric (after Komsa and Pasquarello, Phys. Rev. Lett. 110, 095505, 2013), whose permittivity is the slab's own answer to a field in r²SCAN. With a hole the bands' fillings are held, with few or no empty bands, so VASP's warnings of too few bands and of their order are expected. The energy is minimised until a step gains under 3 meV, or for at most 16 steps (twice, if those still gain over 30), in PBEsol from the ground state's orbitals, and then in each other functional from the last one's. That aims at the state which grows out of the ground state, though where the hole pulls an empty level down, electrons can drift into it. Ge's 3d shell is in the valence, so a hole in its 3p shell stands in for one in 3d. HSE06 took one point of that mesh, plus r²SCAN's change from there to the whole mesh. Charges are Bader's, from critic2, and count the hole's own. They're only a rough guide to a shift, since a hole makes its atom's basin swell, and the border between two atoms of one element moves easily. So a species' gain of Bader electrons overstates what the hole draws from the slab, most of all where its atom is bonded to the surface. A bond here is a distance within about 0.4 Å of the sum of two covalent radii.", "scale": "The calculation gives only differences, so each functional is made to match one measured line of each element, which no shift depends on: Ga 2p3/2 at 1116.4 eV from the Fermi level in gallium (as given by the X-Ray Data Booklet), with HSE06 made to match r²SCAN on GaMe3 gas instead; C 1s at 290.84 eV in CH4 gas (as given by Wang and Chong, 2025); Ge 3d5/2 at 36.85 eV in GeH4 gas (our estimate from the unresolved doublet's 36.9 eV in Perry and Jolly, 1973, on a later calibration). ", "known_errors": "Our lab check was on bare and ended faces of Si, Ge, diamond and SiC, small organic molecules on Si and Ge, and bare III–V faces. r²SCAN missed 31 measured shifts between two lines of one element in one sample by 0.12 eV on average, or 25% of their mean size (HSE06 by 0.12 eV and PBEsol by 0.14 eV), and by 0.6 at most, and had the right sign in 24 of the 25 of 0.2 eV or more. It missed 6 distances between lines of unlike elements by 0.17 eV on average, or 0.06% (HSE06 by 0.16 eV and PBEsol by 0.24 eV), and by 0.3 at most. In a change of those from one species or surface to another it missed by 0.23 eV, or 25% of the changes' mean size. That met our own marks. It had no case like this one, with such a species on this sort of substrate, so these values' errors may be larger. The scale of Ga is set in a metallic crystal, and carries over to other materials less well. On such scales r²SCAN's binding energies of gases were off from measurements by -0.1 to +0.1 eV for Sn, -1.2 to -0.3 eV for Ti, -1.1 to -0.3 eV for Cr, +0.3 to +0.4 eV for Fe and +0.2 to +0.9 eV for Co (at most 0.3%), and no other element was tested. A distance between such a line and another element's has that error too, and shifts between like compounds should be surer. On the molecules by which we chose the PAW files, r²SCAN's shifts differed on average from those of all-electron PySCF, whose whole core relaxes, by 0.04 eV for Ga (2%; 4 molecules; 0.29 eV in the final-state part alone), 0.05 eV for C (1%; 10 molecules; 0.03 eV in the final-state part alone) and 0.04 eV for Ge (1%; 5 molecules; 0.10 eV in the final-state part alone). In tests on a few insulators and semiconductors, a line moved by 0.03 eV on average and 0.16 at most with the holes twice as far apart, at the same coverage (21 holes, in PBEsol); by 0.03 eV on average and 0.10 at most with a thicker slab (9 holes, in PBEsol); by 0.01 eV on average and 0.08 at most with a finer k-mesh (15 holes, in PBEsol); by 0.03 eV on average and 0.13 at most with a cutoff of 600 eV and exact projectors (9 holes, in r²SCAN). No shift of a surface species from a free molecule was checked against measurements, and such a one also has the error of the face's vacuum level. The lines are for this coverage, and include the field of the species in the other cells. In three PBEsol tests outside metals, a quarter of the coverage moved a line by 0.14 to 0.37 eV, or 14 to 27% of the species' change to the vacuum level. A line also depends on its structure: bonds 0.02 Å shorter moved one molecule's Hf 4f by 0.22 eV.", "substrate": {"about": "Its own lines are of a hole on one atom near the clean slab's middle, which is only 4 Å under its outermost atoms, moved by their initial-state shifts to the mean of that element's atoms there.", "binding_energy_eV": {"Ge 3d5/2": {"r²SCAN": 33.8, "HSE06": 33.82, "PBEsol": 33.82}}, "standard_deviation_of_those_atoms'_levels_in_r²SCAN_eV": {"Ge": 0.07}, "electronic_permittivity_in_the_slab's_middle_in_r²SCAN": 16.1, "change_of_the_vacuum_level_from_the_clean_face's_in_r²SCAN_eV": -0.4}, "lines": [{"line": "Ga 2p3/2", "atom": "Ga1", "which_is": "Ga in C4H10Ga, bonded to 2 C, and to 2 Ge of the surface", "atoms_like_it_with_itself": 1, "bond_lengths_ang": {"C": [1.98, 1.99], "surface Ge": [2.61, 2.68]}, "height_over_the_clean_face's_outermost_heavy_atom_ang": 1.5, "binding_energy_eV": {"r²SCAN": 1120.96, "HSE06": 1120.93, "PBEsol": 1120.86}, "shifts": [{"from": "free GaEt3's Ga bonded to 3 C", "eV": {"r²SCAN": -1.8, "HSE06": -1.83, "PBEsol": -1.8}, "initial-state_part_in_r²SCAN_eV": 0.72, "final-state_part_in_r²SCAN_eV": -2.52}], "in_r²SCAN": {"bader_charge_without_and_with_the_hole_e": [0.97, 0.96], "species'_gain_of_bader_electrons_with_the_hole": 0.7, "correction_for_the_hole's_images_already_included_eV": 2.44}}, {"line": "C 1s", "atom": "C2", "which_is": "C in C2H5, bonded to 2 H and C, and to Ge of the surface", "atoms_like_it_with_itself": 1, "bond_lengths_ang": {"H": [1.09, 1.09], "C": [1.52], "surface Ge": [1.98]}, "height_over_the_clean_face's_outermost_heavy_atom_ang": 1.4, "binding_energy_eV": {"r²SCAN": 288.74, "HSE06": 288.73, "PBEsol": 288.77}, "shifts": [{"from": "free GaEt3's C bonded to 2 H, C and Ga", "eV": {"r²SCAN": -0.74, "HSE06": -0.79, "PBEsol": -0.83}, "initial-state_part_in_r²SCAN_eV": 1.2, "final-state_part_in_r²SCAN_eV": -1.94}], "in_r²SCAN": {"bader_charge_without_and_with_the_hole_e": [-0.34, -1.17], "species'_gain_of_bader_electrons_with_the_hole": 0.44, "correction_for_the_hole's_images_already_included_eV": 2.52}}, {"line": "C 1s", "atom": "C3", "which_is": "C in C4H10Ga, bonded to 2 H, C and Ga", "atoms_like_it_with_itself": 2, "bond_lengths_ang": {"H": [1.09, 1.1], "C": [1.52], "Ga": [1.98]}, "height_over_the_clean_face's_outermost_heavy_atom_ang": 1.6, "binding_energy_eV": {"r²SCAN": 288.12, "HSE06": 288.12, "PBEsol": 288.22}, "shifts": [{"from": "free GaEt3's C bonded to 2 H, C and Ga", "eV": {"r²SCAN": -1.36, "HSE06": -1.4, "PBEsol": -1.39}, "initial-state_part_in_r²SCAN_eV": 0.59, "final-state_part_in_r²SCAN_eV": -1.95}], "in_r²SCAN": {"bader_charge_without_and_with_the_hole_e": [-0.32, -1.17], "species'_gain_of_bader_electrons_with_the_hole": 0.3, "range_of_the_like_atoms'_initial-state_shifts_from_this_one_eV": [0.0, 0.08], "correction_for_the_hole's_images_already_included_eV": 2.58}}, {"line": "C 1s", "atom": "C4", "which_is": "C in C2H5, bonded to 3 H and C", "atoms_like_it_with_itself": 1, "bond_lengths_ang": {"H": [1.09, 1.09, 1.09], "C": [1.52]}, "height_over_the_clean_face's_outermost_heavy_atom_ang": 1.2, "binding_energy_eV": {"r²SCAN": 289.38, "HSE06": 289.36, "PBEsol": 289.3}, "shifts": [{"from": "free GaEt3's C bonded to 3 H and C", "eV": {"r²SCAN": -0.95, "HSE06": -0.97, "PBEsol": -1.05}, "initial-state_part_in_r²SCAN_eV": 0.84, "final-state_part_in_r²SCAN_eV": -1.79}], "in_r²SCAN": {"bader_charge_without_and_with_the_hole_e": [0.01, -1.1], "species'_gain_of_bader_electrons_with_the_hole": 0.21, "correction_for_the_hole's_images_already_included_eV": 2.56}}, {"line": "C 1s", "atom": "C5", "which_is": "C in C4H10Ga, bonded to 3 H and C", "atoms_like_it_with_itself": 2, "bond_lengths_ang": {"H": [1.09, 1.09, 1.1], "C": [1.52]}, "height_over_the_clean_face's_outermost_heavy_atom_ang": 2.9, "binding_energy_eV": {"r²SCAN": 289.32, "HSE06": 289.29, "PBEsol": 289.29}, "shifts": [{"from": "free GaEt3's C bonded to 3 H and C", "eV": {"r²SCAN": -1.01, "HSE06": -1.04, "PBEsol": -1.05}, "initial-state_part_in_r²SCAN_eV": 0.64, "final-state_part_in_r²SCAN_eV": -1.65}], "in_r²SCAN": {"bader_charge_without_and_with_the_hole_e": [0.09, -1.08], "species'_gain_of_bader_electrons_with_the_hole": 0.25, "range_of_the_like_atoms'_initial-state_shifts_from_this_one_eV": [0.0, 0.06], "correction_for_the_hole's_images_already_included_eV": 2.85}}, {"line": "Ge 3d5/2", "atom": "Ge6", "which_is": "surface Ge bonded to 3 Ge, and to Ga of the species", "atoms_like_it_with_itself": 2, "bond_lengths_ang": {"Ge": [2.47, 2.51, 2.53], "species Ga": [2.61]}, "height_over_the_clean_face's_outermost_heavy_atom_ang": -0.2, "binding_energy_eV": {"r²SCAN": 33.21, "HSE06": 33.25, "PBEsol": 33.3}, "shifts": [{"from": "the substrate's own line", "eV": {"r²SCAN": -0.59, "HSE06": -0.57, "PBEsol": -0.52}, "initial-state_part_in_r²SCAN_eV": -0.58, "final-state_part_in_r²SCAN_eV": -0.01}], "in_r²SCAN": {"bader_charge_without_and_with_the_hole_e": [-0.15, -0.43], "range_of_the_like_atoms'_initial-state_shifts_from_this_one_eV": [0.0, 0.18], "correction_for_the_hole's_images_already_included_eV": 2.28}}, {"line": "Ge 3d5/2", "atom": "Ge7", "which_is": "surface Ge bonded to 3 Ge, and to C of the species", "atoms_like_it_with_itself": 1, "bond_lengths_ang": {"Ge": [2.47, 2.47, 2.51], "species C": [1.98]}, "height_over_the_clean_face's_outermost_heavy_atom_ang": -0.4, "binding_energy_eV": {"r²SCAN": 33.78, "HSE06": 33.83, "PBEsol": 33.8}, "shifts": [{"from": "the substrate's own line", "eV": {"r²SCAN": -0.02, "HSE06": 0.01, "PBEsol": -0.03}, "initial-state_part_in_r²SCAN_eV": -0.15, "final-state_part_in_r²SCAN_eV": 0.13}], "in_r²SCAN": {"bader_charge_without_and_with_the_hole_e": [0.4, 0.08], "correction_for_the_hole's_images_already_included_eV": 2.31}}], "agreement_of_the_functionals": {"shifts_whose_sign_they_agree_on": 6, "shifts_whose_sign_they_disagree_on": 0, "other_shifts_within_0.1_eV_of_zero_in_one_or_more": 1, "their_mean_span": "0.06 eV, or 6% of the shifts' mean size"}, "clean_face's_top_atoms'_binding_energies_in_r²SCAN_eV": ["Ge bonded to 3 Ge, 0.0 Å deep: 33.29", "Ge bonded to 4 Ge, 1.6 Å deep: 33.65", "Ge bonded to 3 Ge, 0.8 Å deep: 33.86"], "structure": {"about": "In Å, with z along the outward normal. The atoms with lines are numbered, and the rest of the species and the slab's nearest atoms follow.", "cell_ang": [[11.313, 0.0, 0.0], [0.0, 11.313, 0.0], [0.0, 0.0, 24.0]], "atoms": ["Ga1 0.00 0.00 0.00", "C2 -4.31 1.42 -0.16", "C3 1.48 -1.32 0.05", "C4 -5.44 2.44 -0.32", "C5 -0.89 2.53 1.33", "Ge6 -1.73 -0.87 -1.75", "Ge7 -3.58 0.81 -1.90", "H -6.27 2.03 -0.89", "H -5.83 2.75 0.66", "H -5.09 3.34 -0.84", "H -4.66 0.52 0.35", "H -3.48 1.83 0.42", "C -0.80 1.02 1.51", "H -1.48 2.80 0.44", "H -1.36 3.02 2.18", "H 0.10 2.98 1.20", "H -0.18 0.78 2.38", "H -1.78 0.59 1.69", "C 2.88 -0.73 0.23", "H 3.13 -0.05 -0.59", "H 2.98 -0.16 1.15", "H 3.65 -1.52 0.26", "H 1.25 -2.02 0.86", "H 1.43 -1.89 -0.87", "Ge -2.77 2.71 -3.25", "Ge -0.09 0.07 -3.35", "Ge -5.49 -0.05 -3.20", "Ge -2.85 -2.74 -3.03", "Ge 0.90 1.75 -1.81", "Ge -8.48 -2.99 -3.16", "Ge 1.93 6.61 -1.54", "Ge -6.32 -2.17 -2.35", "Ge -0.67 3.57 -2.40", "Ge 2.76 2.77 -3.13", "Ge 3.62 4.93 -2.36", "Ge 5.75 5.81 -3.15"]}, "run_times": ["the ground state of a slab in VASP, in PBEsol and then r²SCAN, with its answer to a field (94 atoms): 1,338 s on 16 vCPUs (AMD EPYC).", "the ground state of a slab in VASP, in PBEsol and then r²SCAN and then HSE06 (94 atoms): 2,800 s on 16 vCPUs (Intel Xeon).", "a core hole of a slab in VASP, in PBEsol and then r²SCAN, 7 runs (94 atoms): 476 to 941 s each on 16 vCPUs (AMD EPYC, Intel Xeon).", "a core hole of a slab in VASP, in PBEsol and then r²SCAN and then HSE06, 7 runs (94 atoms): 1,060 to 2,438 s each on 16 vCPUs (AMD EPYC, Intel Xeon)."]}